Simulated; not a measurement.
{"fragment": "CH3CHCH", "formula": "C3H5", "face": "Al₃Sc(111)", "about": "Part of a network of reactions for the thermal atomic layer deposition of Al3Sc on itself. The slab was cut from the crystal at rev-vdW-DF2's lattice (a = 4.094 Å), and is 7.3 Å thick, with its lowest 50% of atoms held and Al and Sc outermost. In rev-vdW-DF2 it had the lowest surface energy of 9 endings of 5 low-index faces that aren't polar, each in its smallest cell, at chemical potentials midway between those of the film's equilibria with its two neighbouring solids. In rev-vdW-DF2's tests of this slab with Cl, CO and an adatom, a finer k-mesh than the energies' moved an energy of adsorption by up to 0.03 eV (2.3%), a wider cell (where the site was the same) by 0.04 eV (2.8%), and more held layers by 0.11 eV (7.6%), where the percentages are of those energies' mean size.", "method": "Plane-wave PAW DFT. rev-vdW-DF2 made the structures and vibrations, from starts that learned potentials proposed, and r²SCAN+rVV10, optB88-vdW and RPBE are single points on those structures. optB88-vdW is close kin to rev-vdW-DF2, so their agreement shows little, and RPBE has no dispersion, so it binds large fragments too weakly. A star marks what is adsorbed. Each fragment is alone in its cell on a clean face, where a film that grows is crowded and rough. Energies are electronic, with no zero-point energy unless they say so. The slab is Al48Sc16, with its lowest 32 atoms held, in a cell of 1.16 nm² by 25 Å, with a dipole correction. Its k-mesh is 2×2 shifted for structures and 3×3 shifted for energies, which are extrapolated from a Gaussian smearing of 0.2 eV. Each energy had a search for lower electronic states. rev-vdW-DF2's also tested for a magnet, and the other methods have spin only where it found one. Free molecules and solids were relaxed in rev-vdW-DF2 too, in cells and meshes of their own, and each method has one cutoff for them and the slab. Atoms count as bonded within 1.22 times the sum of their covalent radii plus 0.1 Å, and hollows of different stacking aren't told apart. Wavenumbers are with the slab held still, so by the reduced mass the stretch of a bond to one of its atoms is too low, by up to about half where that atom is much the lighter.", "search": "The learned potential PET-MAD relaxed 112 starts, which were made by docking it at random sites. It then tried 64 changes to the lowest. Another learned potential relaxed 144 more starts. DFT relaxed 5 of the proposed structures.", "known_errors": ["Against 9 binding energies of H, O and small molecules on Ru, Rh and Ir, derived from measurements, the mean absolute error was 0.33 eV (29% of the mean size) in rev-vdW-DF2, 0.49 (43%) in r²SCAN+rVV10, 0.33 (29%) in optB88-vdW and 0.29 (25%) in RPBE. In rev-vdW-DF2, all of them were too strong. RPBE's error is mostly that of NH₃ and two alkanes, which it binds too weakly or not at all. In rev-vdW-DF2, 7 differences between them of over 0.2 eV (0.61 on average) were 25% off, and 100% had the right sign. So rev-vdW-DF2 missed our pass mark (0.2 eV and 25%, with differences under 50% off and 85% right in sign). Trends between faces are barely tested. No measured case had a halogen, a precursor or a large ligand, or was on Mo or a compound.", "A random 75 early fragments were searched again, about three times as hard and from another seed. In rev-vdW-DF2 that found a state over 0.1 eV lower (3% of a mean formation energy) in 6 of them, by at most 0.8 eV. The larger ones among them had had about 50 to 65 starts on PET-MAD, where later ones have 112."], "formation_energy_eV": {"reaction": "3 CH4(g) → CH3CHCH* + 3.5 H2(g)", "rev-vdW-DF2": 2.48, "r²SCAN+rVV10": 2.78, "optB88-vdW": 2.42, "RPBE": 3.35, "range": "0.93 eV, 34% of their mean size (0.36 eV without RPBE)", "signs": "agree"}, "in_rev-vdW-DF2": {"bonded": "C to 1 Al and 1 Sc; C to 1 Sc", "bonds_to_the_slab_Å": {"C1–Al(s)": [2.06], "C1–Sc(s)": [2.45], "C3–Sc(s)": [2.54]}, "own_bonds_Å": {"C1–H2": 1.11, "C1–C3": 1.36, "C3–H4": 1.11, "C3–C5": 1.5, "C5–H6": 1.1, "C5–H7": 1.1, "C5–H8": 1.1}, "bader_charge_e": -0.94, "bader_charges_e": {"C1": -0.85, "H2": 0.01, "C3": -0.14, "H4": -0.02, "C5": 0.03, "H6": 0.01, "H7": 0.02, "H8": 0.02}, "work_function_eV": {"clean": 4.43, "with_it": 4.06}, "d_band_centre_of_the_bonded_atoms_when_clean_eV": 1.95, "largest_move_of_a_slab_atom_Å": 0.18, "wavenumbers_cm-1": "47 87 112 148 189 249 294 556 667 873 924 1005 1027 1168 1260 1350 1416 1420 1503 2812 2904 2917 2969 3014", "poses_and_their_eV_above_it_on_the_structures_mesh": [["C to 1 Al and 1 Sc; C to 1 Sc", 0.0], ["C to 2 Al and 1 Sc; C to 1 Al and 1 Sc", 0.05], ["C to 2 Al and 1 Sc; H to 1 Sc", 0.06]], "structure_Å": "C1 0.00 0.00 1.61; H2 -1.02 -0.09 2.03; C3 0.97 -0.58 2.38; H4 2.04 -0.45 2.09; C5 0.75 -1.36 3.63; H6 -0.32 -1.49 3.85; H7 1.21 -2.36 3.56; H8 1.23 -0.86 4.49; Sc(s) 1.35 -1.18 -0.06; Al(s) -0.04 1.36 0.06"}, "run_times": ["a search for a fragment's poses with the learned potential PET-MAD (72 atoms): 374 s on 16 vCPUs (AMD EPYC).", "relaxations with a learned potential, and not DFT (72 atoms): 18 s on one shared H100.", "rev-vdW-DF2 relaxation of a slab, 6 runs (64 to 72 atoms): 17 to 365 s each on 16 vCPUs (AMD EPYC, Intel Xeon).", "rev-vdW-DF2 single point on a slab, with a search for lower electronic states, 4 runs (64 to 72 atoms): 14 to 805 s each on 16 vCPUs (AMD EPYC, Intel Xeon).", "r²SCAN+rVV10 single point on a slab, with a search for lower electronic states, 2 runs (64 to 72 atoms): 59 to 81 s each on 16 vCPUs (AMD EPYC).", "optB88-vdW single point on a slab, with a search for lower electronic states, 2 runs (64 to 72 atoms): 23 to 270 s each on 16 vCPUs (AMD EPYC, Intel Xeon).", "RPBE single point on a slab, with a search for lower electronic states, 2 runs (64 to 72 atoms): 12 to 18 s each on 16 vCPUs (AMD EPYC).", "rev-vdW-DF2 force constants of an adsorbate by finite differences in the DFT code, 2 runs (72 atoms): 209 to 755 s each on 16 vCPUs (AMD EPYC, Intel Xeon)."]}